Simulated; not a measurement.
{"formula": "Zn2SiS4", "space_group": "I-42m", "property": "Seebeck coefficient against doping and temperature", "of": {"carriers": "electrons"}, "method": {"name": "Boltzmann equation at a constant relaxation time, on HSE06's bands with spin–orbit coupling, as our own script fitted them to its levels and r²SCAN's", "program": "The DFT code and BoltzTraP2 26.3.1", "known_error": "In our only tests with gaps over 1 eV in r²SCAN, on three oxides and TiCoSb, whose gaps reach 2.2 eV, it fell short of all 14 measured coefficients, typically by a third."}, "notes": ["BoltzTraP2 interpolated the bands from 184 k-points that symmetry leaves distinct, and misses further points near the edges by about 1 meV.", "Each mass is that of one parabolic band with as many electrons and the same conductivity or Seebeck coefficient.", "The values without an axis are for grains of all orientations side by side.", "While one sign of carrier conducts, the coefficient depends on how the relaxation time changes with energy, and not on its length. The second set of values has scattering in proportion to the density of states, which in doped crystals missed measurements by more, nearly always falling short, and sometimes had the wrong sign.", "Doping only moves the Fermi level in the static crystal's bands, which is crude at 10²¹ per cm³. Phonon drag and polarons are left out, and whether the crystal can be so doped or so heated isn't calculated.", "The remaining notes are on the crystal's structure and ground state.", "The gap in r²SCAN is typically 20 to 30% too narrow, by our tests."], "values": {"net_doping_per_cm3": [1e+18, 1e+19, 1e+20, 1e+21], "seebeck_coefficient_microvolt_per_K": {"300 K": [-367, -179, -52, -46], "600 K": [-462, -268, -122, -85], "900 K": [-547, -353, -195, -116]}, "seebeck_coefficient_with_scattering_by_density_of_states_microvolt_per_K": {"300 K": [-322, -141, -23, -17], "600 K": [-406, -213, -46, -8], "900 K": [-458, -262, -82, -1]}, "seebeck_coefficient_by_axis_microvolt_per_K": {"a": {"300 K": [-365, -177, -49, -44], "600 K": [-456, -262, -110, -83], "900 K": [-533, -339, -179, -115]}, "c": {"300 K": [-383, -194, -64, -48], "600 K": [-492, -300, -165, -88], "900 K": [-601, -407, -247, -118]}}, "conductivity_over_relaxation_time_1e18_per_ohm_m_s": {"300 K": [0.084, 0.83, 7.5, 49], "600 K": [0.079, 0.78, 7.0, 48], "900 K": [0.071, 0.7, 6.3, 46]}, "conductivity_over_relaxation_time_by_axis_1e18_per_ohm_m_s": {"a": {"300 K": [0.11, 1.1, 9.2, 46], "600 K": [0.099, 0.98, 8.3, 46], "900 K": [0.085, 0.84, 7.2, 45]}, "c": {"300 K": [0.035, 0.36, 4.1, 56], "600 K": [0.039, 0.39, 4.4, 53], "900 K": [0.042, 0.43, 4.6, 48]}}, "fermi_level_above_the_conduction_band_bottom_eV": {"300 K": [-0.04, 0.03, 0.2, 0.47], "600 K": [-0.15, -0.02, 0.17, 0.45], "900 K": [-0.28, -0.1, 0.12, 0.43]}, "conductivity_mass_in_electron_masses": {"300 K": [0.34, 0.34, 0.38, 0.57], "600 K": [0.36, 0.36, 0.4, 0.58], "900 K": [0.4, 0.4, 0.44, 0.61]}, "seebeck_mass_in_electron_masses": {"300 K": [0.37, 0.37, 0.38, 1.5], "600 K": [0.39, 0.39, 0.49, 1.5], "900 K": [0.5, 0.52, 0.66, 1.4]}, "highest_power_factor_over_relaxation_time_1e10_W_per_m_K2_s": {"300 K": 10, "600 K": 35, "900 K": 62}, "doping_at_that_power_factor_per_cm3": {"300 K": 1e+21, "600 K": 1e+21, "900 K": 1e+21}, "seebeck_coefficient_at_that_power_factor_microvolt_per_K": {"300 K": -46, "600 K": -85, "900 K": -116}, "with_a_coefficient_of_at_least_100_microvolt_per_K": {"highest_power_factor_over_relaxation_time_1e10_W_per_m_K2_s": {"300 K": 2.8, "600 K": 30}, "doping_at_that_power_factor_per_cm3": {"300 K": 2e+19, "600 K": 6e+20}, "seebeck_coefficient_at_that_power_factor_microvolt_per_K": {"300 K": -138, "600 K": -100}}, "gap_of_these_bands_eV": 4.11}, "structure": {"cell": {"a": 5.47, "c": 9.676}, "sites": [["Zn", "4d", 0, 0.5, 0.25], ["Si", "2a", 0, 0, 0], ["S", "8i", 0.2352, 0.2352, 0.1146]], "relaxed_in": "r²SCAN", "starting_structure": "a calculated one, made by putting other elements into a structure from the Materials Project or the Crystallography Open Database and relaxing it with the learned potential PET-OMat"}, "ground_state": {"method": "r²SCAN", "program": "dft", "energy_above_hull_meV_per_atom": 5, "magnetic_order": "none"}, "notes_on_the_results": {"notes": ["The bands are r²SCAN's, corrected by a fit to HSE06's own levels at 56 k-points. Near the edges the fit misses a point that is left out of it by about 2 meV, on average.", "The bands have a gap of 4.11 eV, against a gap of 3.43 eV in r²SCAN with spin–orbit coupling.", "Within 0.3 eV of their bottom, the conduction bands have minima at Γ (one valley) and at Γ (one valley, 0.29 eV higher).", "The highest power factor is sought among the dopings of 10¹⁷ to 10²¹ per cm³ that give the coefficient the carriers' own sign, and leave the Fermi level within 0.5 eV of the gap. At 300, 600 and 900 K it is still rising at one of those limits. At 300 and 600 K its coefficient is under 100 μV/K in size, so the carriers' own conduction of heat would leave a poor thermoelectric."]}, "run_times": {"this_property": ["r²SCAN+SOC single point with band energies, 3 runs (7 atoms, 75 k-points): from 10 s (bands at 30 k-points) to 43 s (bands at 148 k-points) on 16 vCPUs (Intel Xeon), summing to 63 s.", "r²SCAN+SOC single point with band energies, 3 runs (7 atoms, 75 k-points): from 6 s (bands at 4 k-points) to 11 s (bands at 8 k-points) on 4 vCPUs, summing to 27 s.", "Gaussian-process model of a hybrid's correction to the bands, 3 runs: 2 s each on 4 vCPUs (AMD EPYC), summing to 6 s.", "HSE06+SOC single point with band energies, 2 runs (7 atoms, 32 k-points, light settings): 70 s (bands at 20 k-points) and 89 s (bands at 28 k-points) on 16 vCPUs (AMD EPYC).", "BoltzTraP2, band interpolation and Boltzmann transport (7 atoms, 16 bands, 184 irreducible k-points): 6 s on 4 vCPUs (AMD EPYC).", "BoltzTraP2, band interpolation and search for valleys (7 atoms, 16 bands, 184 irreducible k-points): 3 s on 4 vCPUs (AMD EPYC).", "Together these used 62 vCPU-minutes."]}}